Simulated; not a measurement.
{"formula": "CoPtTeO6", "space_group": "P4_2nm", "property": "effective masses", "method": {"name": "r²SCAN+U without spin–orbit coupling or phonons, as the bare bands' conductivity masses, averaged over each edge's carriers at 300 K", "program": "The DFT code and BoltzTraP2 26.3.1"}, "notes": ["A carrier's mass is the harmonic mean over directions.", "The distance to the next band is the least at one k-point, among the states within 0.1 eV of the edge.", "The masses are averaged over magnetic domains.", "Spin–orbit coupling on its heavy atoms can change the masses markedly.", "The moments are held in their order, which a real crystal may have lost at 300 K. Another order, even of nearly the same energy, can halve or double a heavy mass.", "These masses can depend strongly on the U, and with the same U two codes differed by a quarter in one of our tests. Real carriers in such a crystal may hop as small polarons, which are left out.", "The remaining notes are on the crystal's structure and ground state.", "In our tests on oxides, the gap in r²SCAN with a U missed measured ones by 0.5 eV on average, and was about as often too wide as too narrow.", "r²SCAN+U can choose the wrong magnetic order, or give one to a crystal that really has none."], "caution": "Some of these results are doubtful; see the notes after them.", "values": {"electron_mass_mₑ": 0.6, "electron_masses_by_direction_mₑ": {"in the ab plane": 0.54, "along c": 0.77}, "electron_density_of_states_mass_mₑ": 0.57, "effective_density_of_conduction_states_at_300_K_per_cm3": 1.1e+19, "distance_to_the_next_conduction_band_of_its_spin_eV": 0.37, "hole_mass_mₑ": 10, "hole_masses_by_direction_mₑ": {"in the ab plane": 15, "along c": 6.7}, "hole_density_of_states_mass_mₑ": 13, "effective_density_of_valence_states_at_300_K_per_cm3": 1.1e+21, "distance_to_the_next_valence_band_of_its_spin_eV": 0.0}, "structure": {"cell": {"a": 4.597, "c": 9.331}, "sites": [["Co", "2a", 0, 0, 0], ["Pt", "2a", 0, 0, 0.3338], ["Te", "2a", 0, 0, 0.669], ["O", "4c", 0.1897, 0.1897, 0.5045], ["O", "4c", 0.1923, 0.1923, 0.8286], ["O", "4c", 0.1995, 0.1995, 0.1682]], "relaxed_in": "r²SCAN+U (U = 2.3 eV on Co)", "starting_structure": "a calculated one from the Alexandria database"}, "ground_state": {"method": "r²SCAN+U", "program": "dft", "energy_above_hull_meV_per_atom": 0, "magnetic_order": "antiferromagnetic"}, "notes_on_the_results": {"notes": ["The gap of these bands, 0.87 eV, is well under HSE06's, 1.68, but HSE06 can overstate the gaps of such compounds, so either may be the nearer.", "The magnetic cell is twice as large as the crystal's primitive cell. That folds the bands, so the next band can be the same one, brought from another wavevector."], "on_the_method": {"known_error": "We have no test on magnets or on bands as narrow as its holes', whose masses depend strongly on the functional and the U, and whose real carriers often hop as small polarons."}}, "run_times": {"this_property": ["r²SCAN+U single point with band energies, 6 runs (36 atoms, 96 k-points, spin-polarised): from 57 s (bands at 1 k-point) to 5.9 min (bands at 286 k-points) on 16 vCPUs (AMD EPYC), summing to 21 min.", "BoltzTraP2, band interpolation and Boltzmann transport (36 atoms, 16 bands, 502 irreducible k-points): 7 s on 4 vCPUs (AMD EPYC).", "Together these used 5.6 vCPU-hours."]}}